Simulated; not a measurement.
{"formula": "KBS3", "space_group": "P2_1/c", "property": "relaxed structure and formation energy", "method": {"name": "r²SCAN", "program": "dft", "known_error": "On compounds other than oxides and halides in our tests, it missed measured formation enthalpies by 0.06 eV per atom and volumes by 1.6% on average. Its competing phases and elements may have used any of our builds. Put on one zero, their energies agreed within 0.13 meV per atom in nine of ten, but about one magnetic run in fifty ended in another state."}, "notes": ["A learned potential took the relaxation's first steps, and DFT finished it. No distortion of lower symmetry was looked for, except any that an order of spins or orbitals brings, so the crystal may be unstable against one.", "The hull is built from a list of measured and predicted phases of these elements, in the same method. Most of those were relaxed by a learned potential and then loosely by DFT, which in a few left the potential's cell as it was.", "A label such as S1 counts that element's sites, in the structure's order.", "The formation energy is relative to bcc K, α-rhombohedral B and orthorhombic S₈.", "Our list of phases has no other structure of this formula, so none was compared.", "The gap in r²SCAN is typically 20 to 30% too narrow, by our tests."], "structure": {"cell": {"a": 6.889, "b": 11.593, "c": 5.827, "beta": 104.16}, "sites": [["K", "4e", 0.2466, 0.0818, 0.2954], ["B", "4e", 0.2027, 0.7316, 0.2043], ["S", "4e", 0.0454, 0.6949, 0.8966], ["S", "4e", 0.3085, 0.5933, 0.3656], ["S", "4e", 0.435, 0.6754, 0.685]], "relaxed_in": "r²SCAN", "before_relaxation": {"source": "a guess, made by putting other elements into another crystal's structure, and relaxing or resizing it with learned potentials", "space_group": "P2_1/c", "cell": {"a": 6.941, "b": 11.623, "c": 5.788, "beta": 104.78}, "sites": [["K", "4e", 0.2435, 0.0816, 0.2894], ["B", "4e", 0.2054, 0.7307, 0.1884], ["S", "4e", 0.0489, 0.694, 0.8762], ["S", "4e", 0.3075, 0.5924, 0.3551], ["S", "4e", 0.4371, 0.6768, 0.6744]]}}, "values": {"formation_energy_eV_per_atom": -0.824, "energy_above_hull_meV_per_atom": 12, "cohesive_energy_eV_per_atom": 4.01, "band_gap_eV": 2.6, "gap_is_direct": false, "least_direct_gap_eV": 2.73, "density_g_per_cm3": 2.15, "volume_Å3_per_atom": 22.56, "magnetic_order": "none", "dimensions_of_bonding": 3, "is_polar": false, "nearest_neighbours_Å": {"B–S": 1.9, "K–S": 3.28}, "neighbours": {"K": "10 S at 3.28 to 3.83 Å [1 more S at 4.10 Å]", "B": "4 S at 1.90 to 1.96 Å", "S1": "2 B at 1.90 and 1.94 Å (100° apart) and 3 K (1 at 3.28, 1 at 3.30 and 1 at 3.60 Å)", "S2": "1 B at 1.91 Å, 1 S at 2.08 Å (B–S–S 95°) and 4 K at 3.33 to 3.83 Å", "S3": "1 B at 1.96 Å, 1 S at 2.08 Å (B–S–S 98°) and 3 K (1 at 3.38, 1 at 3.45 and 1 at 3.55 Å)"}, "shortest_distances_of_other_pairs_Å": {"K–B": 3.55}, "lowest_mixture_of_other_formulas": [{"formula": "K2B2S7", "space_group": "C2/c", "share_of_atoms": 0.733, "formation_energy_eV_per_atom": -0.769, "structure_is_from": "the Materials Project"}, {"formula": "KBS2", "space_group": "R-3c", "share_of_atoms": 0.267, "formation_energy_eV_per_atom": -1.021, "structure_is_from": "the Materials Project"}], "energy_above_that_mixture_meV_per_atom": 12}, "notes_on_the_results": {"notes": ["Through its 4 S, B shares corners with 2 B (B–S–B 100°). That count leaves out K.", "No moments survive from a start with parallel spins.", "The band gap is indirect, from a point near k = (0.02, 0, −0.08) to a point near k = (0.18, 0.02, 0.35). The least direct gap lies at a point near k = (0.02, 0, 0.28). Here k is in the reciprocal axes of the conventional cell."]}, "run_times": {"relaxation_and_ground_state": ["The learned potential PET-MAD, first guess at the structure, which DFT may not use (20 atoms): 19 s on 4 vCPUs (AMD EPYC).", "r²SCAN single point (20 atoms, 24 k-points, spin-polarised): 25 s on 4 vCPUs (Intel Xeon).", "r²SCAN single point (20 atoms, 80 k-points): 15 s on 16 vCPUs (Intel Xeon).", "r²SCAN relaxation (20 atoms, 24 k-points, 7 steps): 6 s on 16 vCPUs (AMD EPYC).", "r²SCAN single point with band energies, 3 runs (20 atoms, 24 k-points): from 11 s (bands at 34 k-points) to 25 s (bands at 81 k-points) on 16 vCPUs, summing to 48 s.", "Together these used 21 vCPU-minutes."]}}